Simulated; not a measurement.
{"material": "Au(111) on CaF₂(110) (fluorite structure)", "family": "metal films on oxides and halides", "design": {"metal": "Au(111)", "substrate": "CaF2(110)"}, "interface": "Au(111) on CaF₂(110) (fluorite structure)", "metal_structure": "fcc", "model": "A clean film on a clean face, at 0 K. It is strained to a common cell with at least six of its atoms to a layer, and never to a smaller one or a multiple of that, even where the two lattices match, so it usually meets the face at many different sites. The work of adhesion is the work to part them, or twice the metal's surface energy if that is less. The contact angle follows from it by the Young–Dupré equation.", "method": "r²SCAN+rVV10 with PAW at 450 eV, in the DFT code. The learned potential PET-MAD searched for the face's reconstruction and the film's placing, and DFT relaxed the lowest that it found, with the ceramic's lower half held and the film's outer layers rigid. There is no dipole correction. Each material's crystal and surface energy, and an insulator's band edges, were calculated once beforehand, and aren't among this design's timed runs.", "check_against_measurements": {"summary": "The work of adhesion was compared with published wetting, mostly read at second hand (Harding 1970, Ogino 1973, Li 1992, Gladkikh 2015, and others). Nearly all is of liquid drops, whose works were divided by 0.78, the median ratio of the liquids' measured tensions to the calculated surface energies. On 46 pairs, changes were 0.73 J/m² off, against 0.84 for predicting none, but changes of substrate alone were no better than predicting none, and Fe, Co and Ni on silica came out about 1 J/m² too low. So the least change is supported only for a change of metal. A single contact angle, fitted to all pairs, does better, at 0.60. Pairs that reacted in the laboratory were left out, though some are allowed here, such as Ti on MgO. The angle was not scored, and the height and the barrier are unchecked. Three pairs that were found later, on Y₂O₃ and BaTiO₃, were missed by 0.4 to 0.6 J/m², and leave those figures nearly as they are. Only 16 of the listed crystals were compared, so the rest are unchecked, as are films of Sb, Bi and compounds.", "properties": {"work of adhesion": {"bar": "missed, with an error in a change of 0.73 J/m² where at most 0.45 was allowed, and 73% of signs right where 80% were needed", "least_change_taken_as_resolved": "0.8 J/m²"}}, "failed": {"a work of adhesion's change between two substrates": "an error in a change of 0.68 J/m², against a bar of 0.45 and 0.60 for predicting no change"}}, "work_of_adhesion_J_per_m2": 0.48, "work_to_part_J_per_m2": 0.48, "work_to_part_before_sides_relax_J_per_m2": 0.49, "work_to_part_by_PET_MAD_J_per_m2": 0.23, "given_back_as_sides_relax_J_per_m2": {"film": 0.01, "ceramic": 0.0}, "contact_angle_degrees": 128, "metal_surface_energy_J_per_m2": 1.22, "ceramic_surface_energy_mean_of_both_faces_J_per_m2": 0.86, "first_layer_above_highest_ceramic_atom_angstrom": 2.86, "first_layer_to_nearest_ceramic_atom": {"Au–F": {"least_angstrom": 2.84, "mean_angstrom": 3.18, "film_atoms": 11, "film_atoms_near_the_least": 6, "near_means_within_angstrom": 0.35}, "Au–Ca": {"least_angstrom": 3.17, "mean_angstrom": 3.57, "film_atoms": 11, "film_atoms_near_the_least": 4, "near_means_within_angstrom": 0.35}}, "in_the_top_angstrom_of_a_cell_of_the_bare_face": "2 F and 1 Ca", "area_angstrom2": 83.0, "film_principal_strains": [0.0511, -0.0143], "angle_as_laid_between_film_shortest_in_plane_bond_and_face_shortest_repeat_degrees": 19.5, "k_mesh": [3, 3, 1], "electron_barrier_with_HSE06_edges_eV": 5.59, "ceramic_HSE06_gap_on_its_mesh_eV": 9.53, "barrier_range_over_the_middle_atoms_eV": 0.21, "barrier_definition": "The bulk's HSE06 conduction edge, lined up on the electrostatic potential at the slab's middle atoms, less the slab's r²SCAN+rVV10 Fermi level. The range is the span of those atoms' line-ups. That span is between single sites of a thin, relaxed slab, and isn't the mean's error. In 173 test designs the innermost atoms alone moved the mean by at most about 0.25 eV.", "bulk_HSE06_and_r2SCAN_edges_seconds_on_16_CPUs": 4, "structure_relaxed_by_PET_MAD": {"cell_angstrom": [[7.66, 0.0, 0.0], [0.0, 10.832, 0.0], [0.0, 0.0, 28.696]], "elements": ["F", "F", "F", "F", "F", "F", "F", "F", "Ca", "Ca", "Ca", "Ca", "F", "F", "F", "F", "F", "F", "F", "F", "Ca", "Ca", "Ca", "Ca", "F", "F", "F", "F", "F", "F", "F", "F", "Ca", "Ca", "Ca", "Ca", "F", "F", "F", "F", "F", "F", "F", "F", "Ca", "Ca", "Ca", "Ca", "F", "F", "F", "F", "F", "F", "F", "F", "Ca", "Ca", "Ca", "Ca", "Au", "Au", "Au", "Au", "Au", "Au", "Au", "Au", "Au", "Au", "Au", "Au", "Au", "Au", "Au", "Au", "Au", "Au", "Au", "Au", "Au", "Au", "Au", "Au", "Au", "Au", "Au", "Au", "Au", "Au", "Au", "Au", "Au", "Au", "Au", "Au", "Au", "Au", "Au", "Au", "Au", "Au", "Au", "Au"], "positions_angstrom": [[1.915, 4.127, 5.501], [1.915, 9.543, 5.501], [5.745, 4.127, 5.501], [5.745, 9.543, 5.501], [1.915, 1.294, 5.5], [1.915, 6.711, 5.5], [5.744, 1.294, 5.5], [5.744, 6.711, 5.5], [7.659, 0.002, 5.657], [7.659, 5.419, 5.657], [3.83, 0.002, 5.657], [3.83, 5.419, 5.657], [7.659, 1.362, 7.443], [7.659, 6.778, 7.443], [3.83, 1.362, 7.443], [3.83, 6.778, 7.443], [7.66, 4.058, 7.443], [7.66, 9.474, 7.443], [3.83, 4.058, 7.443], [3.83, 9.474, 7.443], [1.915, 2.71, 7.361], [1.915, 8.126, 7.361], [5.745, 2.71, 7.361], [5.745, 8.126, 7.361], [1.915, 4.062, 9.341], [1.915, 9.478, 9.341], [5.745, 4.062, 9.341], [5.745, 9.478, 9.341], [1.915, 1.354, 9.341], [1.915, 6.77, 9.341], [5.745, 1.354, 9.341], [5.745, 6.77, 9.341], [0.0, 0.0, 9.342], [0.0, 5.416, 9.342], [3.83, 0.0, 9.342], [3.83, 5.416, 9.342], [7.66, 1.357, 11.263], [7.654, 6.77, 11.272], [3.826, 1.355, 11.264], [3.837, 6.774, 11.277], [7.647, 4.055, 11.272], [7.662, 9.474, 11.265], [3.836, 4.057, 11.265], [3.832, 9.47, 11.264], [1.914, 2.706, 11.328], [1.914, 8.125, 11.33], [5.74, 2.701, 11.326], [5.749, 8.127, 11.331], [1.921, 4.104, 13.221], [1.919, 9.527, 13.234], [5.73, 4.09, 13.273], [5.754, 9.517, 13.231], [1.915, 1.312, 13.23], [1.902, 6.734, 13.24], [5.742, 1.301, 13.219], [5.755, 6.718, 13.278], [7.661, 0.004, 13.072], [7.66, 5.407, 13.076], [3.828, -0.004, 13.069], [3.824, 5.411, 13.073], [2.616, 2.805, 16.066], [7.493, 1.828, 16.107], [4.705, 0.848, 16.13], [3.3, 5.757, 16.186], [0.512, 4.751, 16.171], [5.393, 3.792, 16.058], [3.986, 8.705, 16.115], [1.219, 7.726, 16.072], [6.096, 6.757, 16.07], [1.909, 10.679, 16.118], [6.774, 9.68, 16.117], [4.296, 2.504, 18.463], [1.515, 1.502, 18.471], [6.385, 0.514, 18.485], [5.012, 5.442, 18.473], [2.199, 4.44, 18.504], [7.064, 3.454, 18.49], [5.677, 8.386, 18.478], [2.893, 7.413, 18.497], [7.776, 6.442, 18.468], [3.601, 10.37, 18.481], [0.808, 9.378, 18.469], [5.963, 2.163, 20.829], [3.178, 1.178, 20.829], [0.392, 0.194, 20.829], [6.659, 5.117, 20.829], [3.874, 4.133, 20.829], [1.089, 3.148, 20.829], [7.356, 8.072, 20.829], [4.57, 7.087, 20.829], [1.785, 6.102, 20.829], [5.267, 10.041, 20.829], [2.482, 9.056, 20.829], [2.714, 2.82, 23.196], [7.588, 1.835, 23.196], [4.803, 0.85, 23.196], [3.41, 5.774, 23.196], [0.625, 4.789, 23.196], [5.499, 3.804, 23.196], [4.106, 8.728, 23.196], [1.321, 7.743, 23.196], [6.195, 6.759, 23.196], [2.017, 10.698, 23.196], [6.892, 9.713, 23.196]]}, "structure_relaxed_by_DFT": {"cell_angstrom": [[7.66, 0.0, 0.0], [0.0, 10.832, 0.0], [0.0, 0.0, 28.696]], "elements": ["F", "F", "F", "F", "F", "F", "F", "F", "Ca", "Ca", "Ca", "Ca", "F", "F", "F", "F", "F", "F", "F", "F", "Ca", "Ca", "Ca", "Ca", "F", "F", "F", "F", "F", "F", "F", "F", "Ca", "Ca", "Ca", "Ca", "F", "F", "F", "F", "F", "F", "F", "F", "Ca", "Ca", "Ca", "Ca", "F", "F", "F", "F", "F", "F", "F", "F", "Ca", "Ca", "Ca", "Ca", "Au", "Au", "Au", "Au", "Au", "Au", "Au", "Au", "Au", "Au", "Au", "Au", "Au", "Au", "Au", "Au", "Au", "Au", "Au", "Au", "Au", "Au", "Au", "Au", "Au", "Au", "Au", "Au", "Au", "Au", "Au", "Au", "Au", "Au", "Au", "Au", "Au", "Au", "Au", "Au", "Au", "Au", "Au", "Au"], "positions_angstrom": [[1.915, 4.127, 5.501], [1.915, 9.543, 5.501], [5.745, 4.127, 5.501], [5.745, 9.543, 5.501], [1.915, 1.294, 5.5], [1.915, 6.711, 5.5], [5.744, 1.294, 5.5], [5.744, 6.711, 5.5], [7.659, 0.002, 5.657], [7.659, 5.419, 5.657], [3.83, 0.002, 5.657], [3.83, 5.419, 5.657], [7.659, 1.362, 7.443], [7.659, 6.778, 7.443], [3.83, 1.362, 7.443], [3.83, 6.778, 7.443], [7.66, 4.058, 7.443], [7.66, 9.474, 7.443], [3.83, 4.058, 7.443], [3.83, 9.474, 7.443], [1.915, 2.71, 7.361], [1.915, 8.126, 7.361], [5.745, 2.71, 7.361], [5.745, 8.126, 7.361], [1.915, 4.062, 9.341], [1.915, 9.478, 9.341], [5.745, 4.062, 9.341], [5.745, 9.478, 9.341], [1.915, 1.354, 9.341], [1.915, 6.77, 9.341], [5.745, 1.354, 9.341], [5.745, 6.77, 9.341], [0.0, 0.0, 9.342], [0.0, 5.416, 9.342], [3.83, 0.0, 9.342], [3.83, 5.416, 9.342], [7.66, 1.359, 11.252], [7.654, 6.772, 11.258], [3.828, 1.355, 11.252], [3.834, 6.773, 11.262], [7.65, 4.058, 11.26], [7.659, 9.475, 11.254], [3.836, 4.059, 11.255], [3.832, 9.472, 11.254], [1.915, 2.706, 11.324], [1.913, 8.126, 11.324], [5.742, 2.703, 11.325], [5.747, 8.126, 11.328], [1.918, 4.109, 13.192], [1.914, 9.531, 13.196], [5.732, 4.102, 13.234], [5.751, 9.523, 13.205], [1.919, 1.306, 13.197], [1.903, 6.728, 13.204], [5.743, 1.3, 13.193], [5.75, 6.717, 13.23], [7.661, 0.005, 13.064], [7.663, 5.412, 13.065], [3.829, -0.004, 13.062], [3.821, 5.414, 13.065], [2.59, 2.814, 16.05], [7.462, 1.817, 16.108], [4.667, 0.838, 16.125], [3.28, 5.759, 16.17], [0.49, 4.764, 16.159], [5.373, 3.792, 16.04], [3.967, 8.717, 16.102], [1.19, 7.722, 16.051], [6.068, 6.755, 16.052], [1.886, 10.681, 16.093], [6.76, 9.698, 16.103], [4.282, 2.508, 18.418], [1.506, 1.509, 18.427], [6.369, 0.513, 18.444], [4.998, 5.445, 18.429], [2.18, 4.437, 18.454], [7.044, 3.452, 18.439], [5.66, 8.382, 18.428], [2.876, 7.418, 18.442], [7.764, 6.448, 18.428], [3.581, 10.364, 18.441], [0.792, 9.375, 18.424], [5.981, 2.159, 20.721], [3.196, 1.175, 20.721], [0.41, 0.19, 20.721], [6.677, 5.114, 20.721], [3.892, 4.129, 20.721], [1.106, 3.144, 20.721], [7.374, 8.068, 20.721], [4.588, 7.083, 20.721], [1.803, 6.098, 20.721], [5.284, 10.037, 20.721], [2.499, 9.053, 20.721], [2.731, 2.816, 23.088], [7.606, 1.831, 23.088], [4.82, 0.846, 23.088], [3.428, 5.77, 23.088], [0.642, 4.785, 23.088], [5.517, 3.801, 23.088], [4.124, 8.724, 23.088], [1.339, 7.74, 23.088], [6.213, 6.755, 23.088], [2.035, 10.694, 23.088], [6.909, 9.709, 23.088]]}, "run_times": ["search of a film's placings with PET-MAD (104 atoms): 50 s on 16 vCPUs (Intel Xeon).", "r²SCAN+rVV10 relaxation of a slab, 5 runs (44 to 104 atoms): 53 to 162 s each on 16 vCPUs (AMD EPYC).", "r²SCAN+rVV10 levels of a slab (104 atoms): 158 s on 16 vCPUs (AMD EPYC)."]}